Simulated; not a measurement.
{"series": "Responses to fields and strains: ZnO with 2 X on cation sites and 2 cation vacancies, in a cell of 48 formula units, stress-free", "what_changes": "the element X", "about": "These values are gathered from the members' own records, and the series may have further members that aren't given here. A pair of members is compared in the methods that have both. The methods disagree on it if two put it in opposite orders, each by more than any stated margin, and it's otherwise too close to tell if one is within that margin. Signs are counted likewise. A percentage is null where the mean size is within the margin. Agreement between methods doesn't show that they're right.", "quantities": [{"quantity": "the wurtzite phase's static permittivity along c", "methods_and_checks": ["DFT, for one domain at 0 K, from structures that the learned potential PET-MAD proposed. Each functional has its own relaxations. Against measurements, the static permittivity of stress-free cells in r²SCAN+rVV10 had errors of +12 to +18% (2 values) in ZnO and its alloys."], "members": [{"member": "Si", "r²SCAN+rVV10": 9.86, "r²SCAN": 10.02, "PBEsol": 11.08, "LDA": 10.35, "HSE06": 9.61}, {"member": "Ge", "note": "Its own record lists a doubt. In PBEsol the wurtzite phase's gap is under 0.6 eV, where a functional's error in the gap can weigh heavily on the responses.", "r²SCAN+rVV10": 10.29, "r²SCAN": 10.44, "PBEsol": 11.62, "LDA": 10.9, "HSE06": 9.96}, {"member": "Sn", "note": "Its own record lists a doubt. In PBEsol and LDA the wurtzite phase's gap is under 0.6 eV, where a functional's error in the gap can weigh heavily on the responses.", "r²SCAN+rVV10": 11.47, "r²SCAN": 12.22, "PBEsol": 14.13, "LDA": 12.24, "HSE06": 10.04}, {"member": "Ti", "r²SCAN+rVV10": 10.26, "r²SCAN": 10.37, "PBEsol": 11.3, "LDA": 10.65, "HSE06": 9.98}, {"member": "Zr", "note": "Its own record lists a doubt. In PBEsol the wurtzite phase's gap is under 0.6 eV, where a functional's error in the gap can weigh heavily on the responses.", "r²SCAN+rVV10": 10.87, "r²SCAN": 10.96, "PBEsol": 11.94, "LDA": 11.25, "HSE06": 10.37}, {"member": "Hf", "note": "Its own record lists a doubt. In PBEsol the wurtzite phase's gap is under 0.6 eV, where a functional's error in the gap can weigh heavily on the responses.", "r²SCAN+rVV10": 10.8, "r²SCAN": 10.94, "PBEsol": 11.95, "LDA": 11.19, "HSE06": 10.4}, {"member": "Ce", "r²SCAN+rVV10": 11.0, "r²SCAN": 11.19, "PBEsol": 12.15, "LDA": 11.37, "HSE06": 10.88}], "agreement": {"margin": 0.05, "all methods": {"on_each_member's_sign": {"agree": 7, "disagree": 0}, "on_each_pair's_order": {"agree": 16, "disagree": 3, "too_close_to_tell": 2}}, "r²SCAN against r²SCAN+rVV10": {"on_each_member's_sign": {"agree": 7, "disagree": 0}, "on_each_pair's_order": {"agree": 19, "disagree": 0, "too_close_to_tell": 2}, "mean_difference": 0.227, "mean_absolute_difference_as_percent_of_the_mean_size": 2.1, "mean_absolute_difference_in_changes_between_members_as_percent_of_their_mean_size": 31.3}, "PBEsol against r²SCAN+rVV10": {"on_each_member's_sign": {"agree": 7, "disagree": 0}, "on_each_pair's_order": {"agree": 19, "disagree": 0, "too_close_to_tell": 2}, "mean_difference": 1.37, "mean_absolute_difference_as_percent_of_the_mean_size": 12.9, "mean_absolute_difference_in_changes_between_members_as_percent_of_their_mean_size": 79.1}, "LDA against r²SCAN+rVV10": {"on_each_member's_sign": {"agree": 7, "disagree": 0}, "on_each_pair's_order": {"agree": 20, "disagree": 0, "too_close_to_tell": 1}, "mean_difference": 0.486, "mean_absolute_difference_as_percent_of_the_mean_size": 4.6, "mean_absolute_difference_in_changes_between_members_as_percent_of_their_mean_size": 25.5}, "HSE06 against r²SCAN+rVV10": {"on_each_member's_sign": {"agree": 7, "disagree": 0}, "on_each_pair's_order": {"agree": 16, "disagree": 3, "too_close_to_tell": 2}, "mean_difference": -0.473, "mean_absolute_difference_as_percent_of_the_mean_size": 4.4, "mean_absolute_difference_in_changes_between_members_as_percent_of_their_mean_size": 66.0}}}, {"quantity": "the wurtzite phase's e33, in C/m²", "methods_and_checks": ["DFT, for one domain at 0 K, from structures that the learned potential PET-MAD proposed. Each functional has its own relaxations. Against measurements, the constants e of stress-free cells in r²SCAN+rVV10 had errors of +9 to +43% (3 values) in ZnO and its alloys."], "members": [{"member": "Si", "r²SCAN+rVV10": 1.26, "r²SCAN": 1.18, "PBEsol": 1.16, "LDA": 1.23, "HSE06": 1.06}, {"member": "Ge", "note": "Its own record lists a doubt. In PBEsol the wurtzite phase's gap is under 0.6 eV, where a functional's error in the gap can weigh heavily on the responses.", "r²SCAN+rVV10": 1.32, "r²SCAN": 1.24, "PBEsol": 1.21, "LDA": 1.29, "HSE06": 1.12}, {"member": "Sn", "note": "Its own record lists a doubt. In PBEsol and LDA the wurtzite phase's gap is under 0.6 eV, where a functional's error in the gap can weigh heavily on the responses.", "r²SCAN+rVV10": 1.79, "r²SCAN": 1.81, "PBEsol": 2.04, "LDA": 1.84, "HSE06": 1.78}, {"member": "Ti", "r²SCAN+rVV10": 1.41, "r²SCAN": 1.3, "PBEsol": 1.25, "LDA": 1.35, "HSE06": 1.18}, {"member": "Zr", "note": "Its own record lists a doubt. In PBEsol the wurtzite phase's gap is under 0.6 eV, where a functional's error in the gap can weigh heavily on the responses.", "r²SCAN+rVV10": 1.27, "r²SCAN": 1.05, "PBEsol": 1.0, "LDA": 1.2, "HSE06": 0.81}, {"member": "Hf", "note": "Its own record lists a doubt. In PBEsol the wurtzite phase's gap is under 0.6 eV, where a functional's error in the gap can weigh heavily on the responses.", "r²SCAN+rVV10": 1.24, "r²SCAN": 0.98, "PBEsol": 0.93, "LDA": 1.14, "HSE06": 0.72}, {"member": "Ce", "r²SCAN+rVV10": 1.16, "r²SCAN": 1.08, "PBEsol": 1.07, "LDA": 1.16, "HSE06": 0.91}], "agreement": {"margin": 0.015, "all methods": {"on_each_member's_sign": {"agree": 7, "disagree": 0}, "on_each_pair's_order": {"agree": 18, "disagree": 2, "too_close_to_tell": 1}}, "r²SCAN against r²SCAN+rVV10": {"on_each_member's_sign": {"agree": 7, "disagree": 0}, "on_each_pair's_order": {"agree": 18, "disagree": 2, "too_close_to_tell": 1}, "mean_difference": -0.116, "mean_absolute_difference_as_percent_of_the_mean_size": 9.0, "mean_absolute_difference_in_changes_between_members_as_percent_of_their_mean_size": 50.2}, "PBEsol against r²SCAN+rVV10": {"on_each_member's_sign": {"agree": 7, "disagree": 0}, "on_each_pair's_order": {"agree": 18, "disagree": 2, "too_close_to_tell": 1}, "mean_difference": -0.113, "mean_absolute_difference_as_percent_of_the_mean_size": 13.7, "mean_absolute_difference_in_changes_between_members_as_percent_of_their_mean_size": 91.7}, "LDA against r²SCAN+rVV10": {"on_each_member's_sign": {"agree": 7, "disagree": 0}, "on_each_pair's_order": {"agree": 19, "disagree": 1, "too_close_to_tell": 1}, "mean_difference": -0.0343, "mean_absolute_difference_as_percent_of_the_mean_size": 3.6, "mean_absolute_difference_in_changes_between_members_as_percent_of_their_mean_size": 27.1}, "HSE06 against r²SCAN+rVV10": {"on_each_member's_sign": {"agree": 7, "disagree": 0}, "on_each_pair's_order": {"agree": 18, "disagree": 2, "too_close_to_tell": 1}, "mean_difference": -0.267, "mean_absolute_difference_as_percent_of_the_mean_size": 19.8, "mean_absolute_difference_in_changes_between_members_as_percent_of_their_mean_size": 91.7}}}, {"quantity": "the wurtzite phase's d33 with its plane clamped, in pm/V", "methods_and_checks": ["DFT, for one domain at 0 K, from structures that the learned potential PET-MAD proposed. Each functional has its own relaxations. Against measurements, the constants d of stress-free cells in r²SCAN+rVV10 had errors of +71 to +122% (2 values) in ZnO and its alloys."], "members": [{"member": "Si", "r²SCAN+rVV10": 6.37, "r²SCAN": 5.99, "PBEsol": 6.04, "LDA": 5.87, "HSE06": 5.44}, {"member": "Ge", "note": "Its own record lists a doubt. In PBEsol the wurtzite phase's gap is under 0.6 eV, where a functional's error in the gap can weigh heavily on the responses.", "r²SCAN+rVV10": 6.86, "r²SCAN": 6.43, "PBEsol": 6.48, "LDA": 6.33, "HSE06": 5.86}, {"member": "Sn", "note": "Its own record lists a doubt. In PBEsol and LDA the wurtzite phase's gap is under 0.6 eV, where a functional's error in the gap can weigh heavily on the responses.", "r²SCAN+rVV10": 10.87, "r²SCAN": 11.06, "PBEsol": 13.19, "LDA": 10.35, "HSE06": 12.49}, {"member": "Ti", "r²SCAN+rVV10": 7.79, "r²SCAN": 7.11, "PBEsol": 6.94, "LDA": 6.94, "HSE06": 6.36}, {"member": "Zr", "note": "Its own record lists a doubt. In PBEsol the wurtzite phase's gap is under 0.6 eV, where a functional's error in the gap can weigh heavily on the responses.", "r²SCAN+rVV10": 7.59, "r²SCAN": 6.49, "PBEsol": 6.28, "LDA": 6.62, "HSE06": 5.29}, {"member": "Hf", "note": "Its own record lists a doubt. In PBEsol the wurtzite phase's gap is under 0.6 eV, where a functional's error in the gap can weigh heavily on the responses.", "r²SCAN+rVV10": 7.49, "r²SCAN": 6.17, "PBEsol": 5.94, "LDA": 6.33, "HSE06": 4.89}, {"member": "Ce", "r²SCAN+rVV10": 5.45, "r²SCAN": 5.11, "PBEsol": 5.22, "LDA": 5.17, "HSE06": 4.35}], "agreement": {"margin": 0.05, "all methods": {"on_each_member's_sign": {"agree": 7, "disagree": 0}, "on_each_pair's_order": {"agree": 17, "disagree": 4}}, "r²SCAN against r²SCAN+rVV10": {"on_each_member's_sign": {"agree": 7, "disagree": 0}, "on_each_pair's_order": {"agree": 20, "disagree": 1}, "mean_difference": -0.58, "mean_absolute_difference_as_percent_of_the_mean_size": 8.5, "mean_absolute_difference_in_changes_between_members_as_percent_of_their_mean_size": 32.0}, "PBEsol against r²SCAN+rVV10": {"on_each_member's_sign": {"agree": 7, "disagree": 0}, "on_each_pair's_order": {"agree": 18, "disagree": 3}, "mean_difference": -0.333, "mean_absolute_difference_as_percent_of_the_mean_size": 13.3, "mean_absolute_difference_in_changes_between_members_as_percent_of_their_mean_size": 72.1}, "LDA against r²SCAN+rVV10": {"on_each_member's_sign": {"agree": 7, "disagree": 0}, "on_each_pair's_order": {"agree": 20, "disagree": 0, "too_close_to_tell": 1}, "mean_difference": -0.687, "mean_absolute_difference_as_percent_of_the_mean_size": 9.2, "mean_absolute_difference_in_changes_between_members_as_percent_of_their_mean_size": 19.7}, "HSE06 against r²SCAN+rVV10": {"on_each_member's_sign": {"agree": 7, "disagree": 0}, "on_each_pair's_order": {"agree": 17, "disagree": 4}, "mean_difference": -1.11, "mean_absolute_difference_as_percent_of_the_mean_size": 20.9, "mean_absolute_difference_in_changes_between_members_as_percent_of_their_mean_size": 79.8}}}, {"quantity": "the wurtzite phase's thickness coupling kt², in %", "methods_and_checks": ["DFT, for one domain at 0 K, from structures that the learned potential PET-MAD proposed. Each functional has its own relaxations. This quantity wasn't checked against measurements in ZnO."], "members": [{"member": "Si", "r²SCAN+rVV10": 8.4, "r²SCAN": 7.4, "PBEsol": 6.7, "LDA": 7.3, "HSE06": 6.4}, {"member": "Ge", "note": "Its own record lists a doubt. In PBEsol the wurtzite phase's gap is under 0.6 eV, where a functional's error in the gap can weigh heavily on the responses.", "r²SCAN+rVV10": 9.0, "r²SCAN": 7.9, "PBEsol": 7.1, "LDA": 7.8, "HSE06": 7.0}, {"member": "Sn", "note": "Its own record lists a doubt. In PBEsol and LDA the wurtzite phase's gap is under 0.6 eV, where a functional's error in the gap can weigh heavily on the responses.", "r²SCAN+rVV10": 16.1, "r²SCAN": 15.6, "PBEsol": 17.7, "LDA": 14.9, "HSE06": 20.0}, {"member": "Ti", "r²SCAN+rVV10": 10.8, "r²SCAN": 9.2, "PBEsol": 8.0, "LDA": 9.1, "HSE06": 7.8}, {"member": "Zr", "note": "Its own record lists a doubt. In PBEsol the wurtzite phase's gap is under 0.6 eV, where a functional's error in the gap can weigh heavily on the responses.", "r²SCAN+rVV10": 9.1, "r²SCAN": 6.6, "PBEsol": 5.6, "LDA": 7.4, "HSE06": 4.4}, {"member": "Hf", "note": "Its own record lists a doubt. In PBEsol the wurtzite phase's gap is under 0.6 eV, where a functional's error in the gap can weigh heavily on the responses.", "r²SCAN+rVV10": 8.9, "r²SCAN": 5.9, "PBEsol": 5.0, "LDA": 6.8, "HSE06": 3.7}, {"member": "Ce", "r²SCAN+rVV10": 6.1, "r²SCAN": 5.3, "PBEsol": 4.9, "LDA": 5.6, "HSE06": 4.0}], "agreement": {"margin": 0.15, "all methods": {"on_each_member's_sign": {"agree": 7, "disagree": 0}, "on_each_pair's_order": {"agree": 16, "disagree": 3, "too_close_to_tell": 2}}, "r²SCAN against r²SCAN+rVV10": {"on_each_member's_sign": {"agree": 7, "disagree": 0}, "on_each_pair's_order": {"agree": 17, "disagree": 2, "too_close_to_tell": 2}, "mean_difference": -1.5, "mean_absolute_difference_as_percent_of_the_mean_size": 15.4, "mean_absolute_difference_in_changes_between_members_as_percent_of_their_mean_size": 32.9}, "PBEsol against r²SCAN+rVV10": {"on_each_member's_sign": {"agree": 7, "disagree": 0}, "on_each_pair's_order": {"agree": 16, "disagree": 2, "too_close_to_tell": 3}, "mean_difference": -1.91, "mean_absolute_difference_as_percent_of_the_mean_size": 24.3, "mean_absolute_difference_in_changes_between_members_as_percent_of_their_mean_size": 63.4}, "LDA against r²SCAN+rVV10": {"on_each_member's_sign": {"agree": 7, "disagree": 0}, "on_each_pair's_order": {"agree": 17, "disagree": 1, "too_close_to_tell": 3}, "mean_difference": -1.36, "mean_absolute_difference_as_percent_of_the_mean_size": 13.9, "mean_absolute_difference_in_changes_between_members_as_percent_of_their_mean_size": 18.6}, "HSE06 against r²SCAN+rVV10": {"on_each_member's_sign": {"agree": 7, "disagree": 0}, "on_each_pair's_order": {"agree": 16, "disagree": 3, "too_close_to_tell": 2}, "mean_difference": -2.16, "mean_absolute_difference_as_percent_of_the_mean_size": 33.5, "mean_absolute_difference_in_changes_between_members_as_percent_of_their_mean_size": 96.3}}}, {"quantity": "the wurtzite phase's C33, in GPa", "methods_and_checks": ["DFT, for one domain at 0 K, from structures that the learned potential PET-MAD proposed. Each functional has its own relaxations. Against measurements, the stiffness of stress-free cells in r²SCAN+rVV10 had errors of −19 to +14% (5 values) in ZnO and its alloys."], "members": [{"member": "Si", "r²SCAN+rVV10": 197.0, "r²SCAN": 197.0, "PBEsol": 192.0, "LDA": 210.0, "HSE06": 195.0}, {"member": "Ge", "note": "Its own record lists a doubt. In PBEsol the wurtzite phase's gap is under 0.6 eV, where a functional's error in the gap can weigh heavily on the responses.", "r²SCAN+rVV10": 192.0, "r²SCAN": 192.0, "PBEsol": 187.0, "LDA": 205.0, "HSE06": 192.0}, {"member": "Sn", "note": "Its own record lists a doubt. In PBEsol and LDA the wurtzite phase's gap is under 0.6 eV, where a functional's error in the gap can weigh heavily on the responses.", "r²SCAN+rVV10": 164.0, "r²SCAN": 164.0, "PBEsol": 154.0, "LDA": 178.0, "HSE06": 143.0}, {"member": "Ti", "r²SCAN+rVV10": 181.0, "r²SCAN": 183.0, "PBEsol": 181.0, "LDA": 195.0, "HSE06": 185.0}, {"member": "Zr", "note": "Its own record lists a doubt. In PBEsol the wurtzite phase's gap is under 0.6 eV, where a functional's error in the gap can weigh heavily on the responses.", "r²SCAN+rVV10": 167.0, "r²SCAN": 162.0, "PBEsol": 160.0, "LDA": 181.0, "HSE06": 153.0}, {"member": "Hf", "note": "Its own record lists a doubt. In PBEsol the wurtzite phase's gap is under 0.6 eV, where a functional's error in the gap can weigh heavily on the responses.", "r²SCAN+rVV10": 166.0, "r²SCAN": 159.0, "PBEsol": 157.0, "LDA": 180.0, "HSE06": 146.0}, {"member": "Ce", "r²SCAN+rVV10": 212.0, "r²SCAN": 211.0, "PBEsol": 206.0, "LDA": 225.0, "HSE06": 210.0}], "agreement": {"margin": 1.5, "all methods": {"on_each_member's_sign": {"agree": 7, "disagree": 0}, "on_each_pair's_order": {"agree": 18, "disagree": 2, "too_close_to_tell": 1}}, "r²SCAN against r²SCAN+rVV10": {"on_each_member's_sign": {"agree": 7, "disagree": 0}, "on_each_pair's_order": {"agree": 18, "disagree": 2, "too_close_to_tell": 1}, "mean_difference": -1.57, "mean_absolute_difference_as_percent_of_the_mean_size": 1.2, "mean_absolute_difference_in_changes_between_members_as_percent_of_their_mean_size": 16.5}, "PBEsol against r²SCAN+rVV10": {"on_each_member's_sign": {"agree": 7, "disagree": 0}, "on_each_pair's_order": {"agree": 20, "disagree": 0, "too_close_to_tell": 1}, "mean_difference": -6.0, "mean_absolute_difference_as_percent_of_the_mean_size": 3.3, "mean_absolute_difference_in_changes_between_members_as_percent_of_their_mean_size": 17.3}, "LDA against r²SCAN+rVV10": {"on_each_member's_sign": {"agree": 7, "disagree": 0}, "on_each_pair's_order": {"agree": 20, "disagree": 0, "too_close_to_tell": 1}, "mean_difference": 13.6, "mean_absolute_difference_as_percent_of_the_mean_size": 7.4, "mean_absolute_difference_in_changes_between_members_as_percent_of_their_mean_size": 2.6}, "HSE06 against r²SCAN+rVV10": {"on_each_member's_sign": {"agree": 7, "disagree": 0}, "on_each_pair's_order": {"agree": 20, "disagree": 0, "too_close_to_tell": 1}, "mean_difference": -7.86, "mean_absolute_difference_as_percent_of_the_mean_size": 4.9, "mean_absolute_difference_in_changes_between_members_as_percent_of_their_mean_size": 55.0}}}]}